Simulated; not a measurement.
{"material": "anatase TiO₂ with 1 Gd for Ti and 1 F for O in 16 formula units, in the lowest arrangement found, stress-free", "wanted": "its permittivity, soft modes and gap, as a capacitor's dielectric", "series": ["anatase TiO₂ with 1 M for Ti and 1 F for O in 16 formula units, in the lowest arrangement found, stress-free: M changes", "anatase TiO₂ with n times 1 Gd for Ti and 1 F for O, in the lowest arrangement found, stress-free: the share changes", "anatase TiO₂ with 1 Gd for Ti in 16 formula units, made neutral, in the lowest arrangement found, stress-free: what makes it neutral changes"], "method": "Plane-wave PAW DFT in VASP 6.6.1 (a patched build, r10), at 0 K and without spin, in a neutral periodic cell, Ti₁₅GdO₃₁F. It has a cutoff of 600 eV, mostly the GW potentials, a correction for Pulay stress, and 4 k-points, moved a quarter of a step off Γ. The 4f shell of Gd is held in the core. The learned potential PET-MAD relaxed all 9 distinct arrangements of the added and missing atoms. It then searched for distortions from 196 shaken starts, and PBEsol relaxed its lowest minimum. The arrangements had two searches, of which the second and longer favoured symmetric ones, and replaced the first only if PBEsol put it 3 meV per formula unit lower. Each functional relaxed the atoms and the lattice itself, and went on downhill wherever a vibration at Γ was unstable, alone or with a strain, whose stiffness was taken from the learned potential. So only distortions with this cell's period were tried. Force constants are by central differences: along all 141 directions in PBEsol, and along the soft and polar ones (25 in r²SCAN+rVV10 and 31 in the LDA) in the others, with PBEsol's between the rest. Optical permittivities and Born charges are by perturbation theory, which VASP doesn't have for meta-GGAs. So each permittivity that is labelled r²SCAN+rVV10 has that functional's structure and forces, but PBEsol's optical part and Born charges on that structure. For fields of 1 MV/cm, the atoms are relaxed at fixed strain under the field's forces on their zero-field Born charges, with the symmetry that the field leaves. Gaps are on a finer mesh through Γ. A hybrid's is for the r²SCAN+rVV10 structure, as PBEsol's gap there plus the hybrid's change from it on a coarse mesh. The dielectric-dependent hybrid is PBE0 with its share of exact exchange set to 1 over PBEsol's mean optical permittivity there.", "definitions": "Permittivities are relative and at fixed strain, for one domain with classical ions at 0 K, and have no part from moving walls, hopping defects or carriers. a, b and c are the conventional axes of the ideal anatase structure, as this cell deforms them. Where it shears them, values along a, b and c are along the three perpendicular directions that lie nearest to them. A mean is a third of the trace. A numerical range is for every force constant being 0.1 eV/Å² stiffer or softer, and a permittivity is given as over a value where a direction that carries a dipole is too flat to resolve. The permittivity between two fields is the change in electric displacement over the change in field, each applied to the relaxed cell. An axis's soft mode is the lowest transverse vibration that gives at least a tenth of the ions' permittivity along it, or else the one that gives most. Where several give about a tenth, a slight change in the forces can change which that is. A negative frequency is an imaginary one. A polar distortion is one that allows a polarisation which the ions on their ideal sites wouldn't, and may be only a dopant's off-centring. Shifts are from the nearest ideal sites, less the anions' mean shift. Their polarisation has no part from the electrons, and includes that of the atoms that move around a dopant or vacancy, which isn't ferroelectricity. Space groups hold within 0.012 Å, and coordinations are Hoppe's effective ones. A cell's framework is the bonds of the cations on Ti's sites, up to 1.3 times each one's mean length. The cell counts as its phase while it keeps most of the ideal framework's bonds, gains few others, and keeps roughly its shape, so it may be tilted, distorted, or rebuilt around a dopant.", "known_errors": ["Against measurements, where the first method is judged by marks that were set beforehand. In these checks alone, a cell with any polar distortion counts as having a 1/ε of 0, since none of the measured crystals is ferroelectric.", "1/ε of rutile, anatase, SnO₂ and GeO₂ at room temperature, in r²SCAN+rVV10, PBEsol and the LDA: 7 values are off by a mean 27%, 31% and 21%, or with signs −23%, −31% and −19% (mark 20%). That misses.", "1/ε of rutile, titanates and BaZrO₃ under 50 K, in r²SCAN+rVV10, PBEsol and the LDA: 6 values are off by a mean 32%, 49% and 31%, or with signs −27%, −49% and −2.7% (mark 20%). That misses.", "1/ε between undoped oxides or their axes, in r²SCAN+rVV10, PBEsol and the LDA: 20 changes are off by 23%, 24% and 26% of their mean size (mark 50%); the sign is right in 20, 20 and 20 of 20 (mark 80%). That passes. Scored again afterwards, with each polar cell's own permittivity: 20 changes are off by 24%, 26% and 26% of their mean size; the sign is right in 20, 19 and 20 of 20.", "1/ε with doping or alloying, in rutile, perovskites and MgO, where Al in rutile has only a sign, in r²SCAN+rVV10, PBEsol and the LDA: 7 changes are off by 132%, 122% and 136% of their mean size (mark 50%); the sign is right in 8, 5 and 7 of 10 (mark 80%). That misses. Scored again afterwards, with each polar cell's own permittivity: 7 changes are off by 62%, 72% and 63% of their mean size; the sign is right in 8, 6 and 7 of 10.", "SrTiO₃'s permittivity between ±1 MV/cm at room temperature, from a fit that is probably extrapolated, and which of two directions in rutile a field lowers more, in r²SCAN+rVV10, PBEsol and the LDA: 1 value is off by 39%, 54% and 17%, or with signs 39%, 54% and 17% (mark 30%); the sign is right in 1, 1 and 1 of 1 (mark 100%). That misses.", "Undoped oxides' soft modes at room temperature, in r²SCAN+rVV10, PBEsol and the LDA: 11 values are off by a mean 17%, 27% and 15%, or with signs −14%, −27% and −9% (mark 15%). That misses.", "Undoped oxides' lattice constants at room temperature, in r²SCAN+rVV10, PBEsol and the LDA: 12 values are off by a mean 0.2%, 0.3% and 1.2%, or with signs −0.2%, −0.3% and −1.2% (mark 0.5%). That passes.", "Undoped oxides' optical permittivity, which for the first method is PBEsol's on its structure, in r²SCAN+rVV10, PBEsol and the LDA: 7 values are off by a mean 15%, 16% and 15%, or with signs 15%, 16% and 15% (mark 10%). That misses.", "Undoped oxides' gaps, mostly optical ones, in HSE06, the dielectric-dependent hybrid, r²SCAN+rVV10, PBEsol and the LDA: 18 values are off by a mean 8%, 6%, 29%, 42% and 40%, or with signs −2.6%, 3.0%, −29%, −42% and −40% (mark 10%); 11 changes are off by 38%, 20%, 38%, 48% and 43% of their mean size (mark 50%); the sign is right in 10, 11, 10, 9 and 10 of 11 (mark 80%). That passes.", "A ferroelectric cell's permittivity is that of one frozen domain. So a dopant or strain that makes it more polar can lower it here, and yet raise it at room temperature, by bringing the Curie point nearer. No such permittivity has a check against measurements.", "A finer k-mesh moved a soft mode's force constant by up to 0.1 eV/Å² in rutile, anatase and SrTiO₃, which is about 3% of a permittivity of 100, and 30% of one of 1,000. Equivalent axes can differ by as much. Four cases were repeated whole on finer meshes, which moved their gaps by under 1%.", "In the first 63 repeats in Quantum ESPRESSO, with other potentials, PBEsol's 1/ε differed by a median 3%. Soft crystals differed more: KTaO₃'s permittivity was about 330 here and 2,500 there, and BaO's 109 and 75.", "A doped cell is one arrangement, and not an average over them. So the arrangement, and the cell's shape, can decide the sign of a change, and of a trend with the share.", "The learned potential slightly favours polar forms. Of the first 135 cells that were searched again from another seed, two ended lower, by 1 and 4 meV per formula unit. "], "doubts": ["Some of these results are doubtful; see the notes after them."], "static_permittivity_along_a_b_c": {"r²SCAN+rVV10": [51.1, 63.0, 26.5], "PBEsol": [57.2, 68.4, 28.2]}, "mean_static_permittivity": {"r²SCAN+rVV10": 46.9, "PBEsol": 51.3}, "principal_static_permittivities": {"r²SCAN+rVV10": [26.2, 51.1, 63.3], "PBEsol": [27.8, 57.2, 68.8]}, "optical_permittivity_along_a_b_c": {"PBEsol on the r²SCAN+rVV10 structure": [6.3, 6.48, 5.94], "PBEsol": [6.29, 6.46, 5.93]}, "along b (the most polarisable axis in PBEsol)": {"static_permittivity's_numerical_range": {"r²SCAN+rVV10": [61.4, 64.9], "PBEsol": [66.5, 70.8]}, "permittivity_between_fields_of_±1_MV_per_cm": {"r²SCAN+rVV10": 92.8, "PBEsol": 68.1}, "polarisation_gained_in_each_field_uC_per_cm2": {"r²SCAN+rVV10": [10.97, 5.29], "PBEsol": [6.17, 5.71]}, "energy_stored_in_each_field_J_per_cm3": {"r²SCAN+rVV10": [3.17, 2.6], "PBEsol": [3.15, 2.8]}}, "soft_mode_along_a_b_c_per_cm": {"r²SCAN+rVV10": [250, 239, 306], "PBEsol": [239, 230, 269]}, "its_share_of_the_ions'_permittivity": {"r²SCAN+rVV10": [0.52, 0.38, 0.17], "PBEsol": [0.54, 0.35, 0.11]}, "the_cell's_lowest_and_highest_optical_vibration_per_cm": {"PBEsol": [41, 827]}, "gap_eV": {"r²SCAN+rVV10": 2.54, "PBEsol": 2.15, "HSE06": 3.7, "dielectric-dependent hybrid": 3.6}, "dielectric-dependent_hybrid's_share_of_exact_exchange": 0.16, "space_group": {"r²SCAN+rVV10": "Pm, with a polar distortion", "PBEsol": "Pm, with a polar distortion", "LDA": "P1, with a polar distortion"}, "a_b_c_A": {"r²SCAN+rVV10": [3.778, 3.803, 9.798], "PBEsol": [3.774, 3.8, 9.813]}, "angles_deg": {"r²SCAN+rVV10": [89.9, 90.0, 90.0], "PBEsol": [89.9, 90.0, 90.0]}, "volume_per_formula_unit_A3": {"r²SCAN+rVV10": 35.2, "PBEsol": 35.18}, "mean_polar_shift_of_Ti_along_a_b_c_A": {"r²SCAN+rVV10": [0.0, -0.009, 0.022], "PBEsol": [0.0, -0.01, 0.022]}, "polarisation_of_the_ions'_shifts_by_formal_charges_uC_per_cm2": {"r²SCAN+rVV10": 2.2, "PBEsol": 2.3}, "what_explains_them_in_r²SCAN+rVV10": {"by_element": {"Ti": {"mean_bond_A": 1.942, "shortest_bond_A": 1.832, "coordination": 5.8, "largest_shift_A": 0.21, "mean_PBEsol_born_charge_along_a_b_c_e": [6.29, 6.39, 5.59]}, "Gd": {"mean_bond_A": 2.218, "shortest_bond_A": 2.135, "coordination": 5.8, "largest_shift_A": 0.03, "mean_PBEsol_born_charge_along_a_b_c_e": [3.73, 4.63, 4.29]}, "O": {"largest_shift_A": 0.41, "mean_PBEsol_born_charge_along_a_b_c_e": [-3.05, -3.21, -2.81]}, "F": {"largest_shift_A": 0.67, "mean_PBEsol_born_charge_along_a_b_c_e": [-3.53, -0.88, -0.91]}}, "framework's_bonds": {"ideal": 96, "lost": 1, "new": 0}, "valence_edge": {"over_the_mean_potential_at_the_oxygen_cores_eV": 122.31, "elements'_shares": {"O": 0.96}}, "conduction_edge": {"over_the_mean_potential_at_the_oxygen_cores_eV": 124.85, "elements'_shares": {"Ti": 0.97}}}, "changes": {"from": "anatase TiO₂, stress-free", "1000 over the mean static permittivity": {"r²SCAN+rVV10": 0.3, "PBEsol": 0.2, "methods_agree_on_the_sign": "too close to tell"}, "the permittivity between fields of ±1 MV/cm along the most polarisable axis": {"r²SCAN+rVV10": 35.5, "PBEsol": 5.5, "methods_agree_on_the_sign": "yes"}, "the gap, in eV": {"r²SCAN+rVV10": -0.01, "PBEsol": 0.01, "HSE06": 0.01, "dielectric-dependent hybrid": 0.1, "methods_agree_on_the_sign": "too close to tell"}}, "r²SCAN+rVV10_structure": {"cell_A": [[7.556, 0.0, 0.0], [0.0, 7.607, 0.01], [0.0, 0.012, 9.798]], "fractional_positions": {"Ti": "0.0005 0.0077 0.0005; 0.2500 0.2503 0.5033; 0.9998 0.2508 0.2522; 0.2500 0.0041 0.7556; 0.0004 0.4976 0.0001; 0.2500 0.7505 0.5160; 0.9911 0.7508 0.2293; 0.2500 0.4950 0.7553; 0.4995 0.0077 0.0005; 0.7500 0.2493 0.5079; 0.5002 0.2508 0.2522; 0.7500 0.9898 0.7614; 0.4996 0.4976 0.0001; 0.5089 0.7508 0.2293; 0.7500 0.4855 0.7604", "Gd": "0.7500 0.7497 0.4968", "O": "0.0008 0.0028 0.2039; 0.2500 0.2500 0.7106; 0.0011 0.2500 0.4569; 0.2500 0.0010 0.9598; 0.2500 0.0025 0.5519; 0.0057 0.2514 0.0463; 0.2500 0.2510 0.2981; 0.0027 0.0023 0.7995; 0.9998 0.4988 0.2040; 0.2500 0.7501 0.7101; 0.0362 0.7506 0.4259; 0.2500 0.5017 0.9594; 0.2500 0.4982 0.5518; 0.9928 0.7510 0.0344; 0.0025 0.4976 0.7991; 0.4992 0.0028 0.2039; 0.7500 0.2490 0.7260; 0.4989 0.2500 0.4569; 0.7500 0.0100 0.9639; 0.7500 0.0171 0.5639; 0.4943 0.2514 0.0463; 0.7500 0.2495 0.2992; 0.4973 0.0023 0.7995; 0.5002 0.4988 0.2040; 0.7500 0.7503 0.7308; 0.4638 0.7506 0.4259; 0.7500 0.4898 0.9636; 0.7500 0.4816 0.5621; 0.5072 0.7510 0.0344; 0.7500 0.7511 0.2650; 0.4975 0.4976 0.7991", "F": "0.2500 0.7500 0.2230"}}, "notes_on_the_results": {"doubts": ["In the LDA a vibration that carries a dipole is so soft that the static permittivity along b (the most polarisable axis in PBEsol) is uncertain by more than 20%.", "The functionals end in different space groups, which adds to their differences.", "In r²SCAN+rVV10 a field of 1 MV/cm seems to switch the cell to another polarisation or form, which may even lie slightly lower, so the permittivity between the fields includes that jump, and may not be reversible.", "In r²SCAN+rVV10, PBEsol and the LDA the cell is polar, so its permittivity may be a frozen ferroelectric's, and far from that at room temperature."]}, "run_times": ["a search with the learned potential PET-MAD (48 atoms): 216 s on 16 vCPUs (AMD EPYC).", "a search with the learned potential PET-MAD (48 atoms): 402 s on 32 vCPUs (AMD EPYC).", "PBEsol relaxation in VASP, 2 runs (48 atoms): 585 to 738 s each on 32 vCPUs (AMD EPYC).", "PBEsol forces on displaced atoms in VASP, 7 runs (48 atoms): 1,898 to 4,494 s each on 32 vCPUs (AMD EPYC, Intel Xeon).", "r²SCAN+rVV10 relaxation in VASP (48 atoms): 1,311 s on 32 vCPUs (Intel Xeon).", "PBEsol permittivity and Born charges by perturbation theory in VASP, 2 runs (48 atoms): 1,296 to 1,983 s each on 32 vCPUs (AMD EPYC).", "r²SCAN+rVV10 forces on displaced atoms in VASP, 6 runs (48 atoms): 813 to 1,731 s each on 32 vCPUs (AMD EPYC, Intel Xeon).", "r²SCAN+rVV10 relaxation under constant forces in VASP, 7 runs (48 atoms): 898 to 2,101 s each on 32 vCPUs (AMD EPYC, Intel Xeon).", "r²SCAN+rVV10 levels on a fine mesh in VASP (48 atoms): 1,941 s on 32 vCPUs (AMD EPYC).", "PBEsol relaxation under constant forces in VASP, 2 runs (48 atoms): 299 to 592 s each on 32 vCPUs (AMD EPYC, Intel Xeon).", "PBEsol levels on a fine mesh in VASP, 2 runs (48 atoms): 660 to 1,081 s each on 32 vCPUs (AMD EPYC, Intel Xeon).", "LDA relaxation in VASP, 2 runs (48 atoms): 643 to 992 s each on 32 vCPUs (AMD EPYC, Intel Xeon).", "LDA forces on displaced atoms in VASP, 9 runs (48 atoms): 274 to 2,235 s each on 32 vCPUs (AMD EPYC, Intel Xeon).", "LDA permittivity and Born charges by perturbation theory in VASP (48 atoms): 1,539 s on 32 vCPUs (AMD EPYC).", "LDA relaxation under constant forces in VASP, 2 runs (48 atoms): 426 to 665 s each on 32 vCPUs (AMD EPYC).", "LDA levels on a fine mesh in VASP (48 atoms): 1,104 s on 32 vCPUs (AMD EPYC).", "HSE06 single point in VASP (48 atoms): 1,907 s on 32 vCPUs (AMD EPYC).", "dielectric-dependent hybrid single point in VASP (48 atoms): 1,205 s on 32 vCPUs (Intel Xeon)."]}